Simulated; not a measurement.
{"formula": "Ho(OH)3", "space_group": "P6_3/m", "property": "effective masses", "method": {"name": "r²SCAN without spin–orbit coupling or phonons, as the bare bands' conductivity masses, averaged over each edge's carriers at 300 K", "program": "Our DFT code and BoltzTraP2 26.3.1", "known_error": "We have no test with 4f electrons in the core, and in our tests against HSE06 with spin–orbit coupling, r²SCAN's mean masses were 8% off for the electrons of 12 semiconductors and 13% off for the holes of nine, which were mostly too light."}, "notes": ["A carrier's mass is the harmonic mean over directions.", "The distance to the next band is the least at one k-point, among the states within 0.1 eV of the edge.", "Real 4f levels, which are left out, can lie within the gap, and then take the place of a band edge.", "The remaining notes are on the crystal's structure and ground state.", "Ho is calculated as trivalent, with its 4f electrons held in the core, so their moment and levels are left out. Its PAW file is pslibrary's, regenerated with an added f projector that was set by agreement with VASP.", "The gap in r²SCAN is usually too narrow, but the 4f levels that are left out, above all Pr's and Tb's, can really lie inside a wide gap, and make the real one narrower still."], "caution": "The crystal's structure or ground state is in some doubt; see the notes after the results.", "structure": {"cell": {"a": 6.231, "c": 3.501}, "sites": [["Ho", "2c", "1/3", "2/3", 0.25], ["O", "6h", 0.396, 0.0842, 0.25], ["H", "6h", 0.2764, 0.1389, 0.25]], "relaxed_in": "r²SCAN", "starting_structure": "a measured one from the Crystallography Open Database"}, "values": {"electron_mass_mₑ": 0.59, "electron_masses_by_direction_mₑ": {"in the ab plane": 0.61, "along c": 0.55}, "electron_density_of_states_mass_mₑ": 0.57, "effective_density_of_conduction_states_at_300_K_per_cm3": 1.1e+19, "conduction_bottom_at": "Γ", "distance_to_the_next_conduction_band_eV": 1.9, "hole_mass_mₑ": 1.2, "hole_masses_by_direction_mₑ": {"in the ab plane": 2.3, "along c": 0.65}, "hole_density_of_states_mass_mₑ": 1.4, "effective_density_of_valence_states_at_300_K_per_cm3": 4.2e+19, "valence_top_at": "Γ", "distance_to_the_next_valence_band_eV": 0.68}, "ground_state": {"method": "r²SCAN", "program": "our DFT code", "energy_above_hull_meV_per_atom": 0, "magnetic_order_without_4f_moments": "none"}, "notes_on_the_results": {"notes": ["The remaining notes are on the crystal's structure and ground state.", "Learned potentials relaxed some other structures of this formula and put them higher, and DFT didn't calculate them, so one may still be lower."]}, "run_times": {"this_property": ["Our DFT code, r²SCAN single point with band energies, 3 runs (14 atoms, 112 k-points): from 9 s (bands at 63 k-points) to 11 s (bands at 95 k-points) on 4 vCPUs (AMD EPYC), summing to 29 s.", "Our DFT code, r²SCAN single point with band energies, 2 runs (14 atoms, 112 k-points, bands at 320 k-points): 6 to 8 s each on 16 vCPUs (AMD EPYC).", "BoltzTraP2, band interpolation and Boltzmann transport (14 atoms, 2 bands, 194 irreducible k-points): 5 s on 4 vCPUs (AMD EPYC).", "Together these used 6.0 vCPU-minutes."]}}